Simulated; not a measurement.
{"formula": "RbK2NaI4", "space_group": "P2/m", "property": "spin–orbit splittings at the band edges", "method": {"name": "r²SCAN with spin–orbit coupling", "program": "dft", "known_error": "In our tests on 11 semiconductors with no atom heavier than tellurium, r²SCAN's split-off energies were typically 5% under the measured ones (in Carrier and Wei, arXiv:cond-mat/0403409), while its gaps are usually too narrow, and its spin splittings have had only one test against measurement (Sakano et al., arXiv:1205.3005)."}, "notes": ["The bands, and so the gap, were made self-consistent with spin–orbit coupling, with no atom moved.", "The crystal has an inversion, which with time reversal keeps every level twofold, so no band's spins are split.", "The remaining notes are on the crystal's structure and ground state.", "The gap of a halide in r²SCAN+rVV10 is typically 25 to 35% too narrow, by our tests.", "With spin–orbit coupling a gap in r²SCAN+rVV10 is usually too narrow, so it needn't be nearer the real one than the gap without."], "structure": {"cell": {"a": 8.493, "b": 4.904, "c": 8.552, "beta": 109.3}, "sites": [["Rb", "1a", 0, 0, 0], ["K", "1e", 0.5, 0.5, 0], ["K", "1g", 0.5, 0, 0.5], ["Na", "1f", 0, 0.5, 0.5], ["I", "2m", 0.238, 0, 0.7304], ["I", "2n", 0.2489, 0.5, 0.2675]], "relaxed_in": "r²SCAN+rVV10", "starting_structure": "a calculated one from the Alexandria database"}, "values": {"r²SCAN_gap_without_the_coupling_eV": 4.42, "r²SCAN_gap_with_the_coupling_eV": 4.1, "valence_top_at": "Γ", "conduction_bottom_at": "Γ", "valence_spin_splitting_meV": 0, "valence_spin_splitting_coefficient_α_eV_Å": 0, "conduction_spin_splitting_meV": 0, "conduction_spin_splitting_coefficient_α_eV_Å": 0}, "ground_state": {"method": "r²SCAN+rVV10", "program": "dft", "energy_above_hull_meV_per_atom": 22, "magnetic_order": "none"}, "notes_on_the_results": {"notes": ["Without the coupling, the valence edge at Γ has three levels within 6.2 meV. With it, the second pair of levels there lies 6.7 meV lower than the first, and the third 362 meV lower. The closest fit to one threefold level has a split-off energy of 358 meV. That doesn't count as a value, since without the coupling another level lies 316 meV lower, and the coupling here may be strong enough to mingle the two.", "Without the coupling, the conduction edge isn't a threefold level that lies clear of the other bands, so it gets no split-off energy."]}, "run_times": {"this_property": ["r²SCAN single point, 2 runs (8 atoms): 16 s (32 k-points) and 16 s (120 k-points) on 4 vCPUs (Intel Xeon).", "r²SCAN single point with band energies, 2 runs (8 atoms, 32 k-points): 12 s (bands at 5 k-points) and 25 s (bands at 68 k-points) on 4 vCPUs (Intel Xeon).", "r²SCAN+SOC single point with band energies (8 atoms, 32 k-points, with a search for the band edges over many further k-points): 10 s on 16 vCPUs (Intel Xeon).", "Together these used 7.3 vCPU-minutes."]}}